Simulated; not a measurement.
{"formula": "Ba2Zn3In4Al", "space_group": "P-4m2", "property": "plasma frequency and Fermi velocity", "method": {"name": "r²SCAN", "program": "The DFT code and BoltzTraP2 26.3.1", "known_error": "In our tests on 28 metals, its plasma frequencies missed the measured ones by 13% in the median and were mostly too high, most of all in the magnets Fe and FeSn, at 1.7 and 2.6 times the measured."}, "notes": ["BoltzTraP2 interpolated the bands from 1350 irreducible k-points. The sums over the Fermi surface are at 300 K, without spin–orbit coupling. The plasma frequency is Drude's, unscreened. All electrons are taken to have one mean free path λ, which isn't calculated. Correlations that make electrons heavier are left out."], "structure": {"cell": {"a": 4.67, "c": 11.765}, "sites": [["Ba", "2g", 0, 0.5, 0.247], ["Zn", "1a", 0, 0, 0], ["Zn", "2g", 0, 0.5, 0.636], ["In", "1c", 0.5, 0.5, 0.5], ["In", "1d", 0, 0, 0.5], ["In", "2g", 0, 0.5, 0.8686], ["Al", "1b", 0.5, 0.5, 0]], "relaxed_in": "r²SCAN", "starting_structure": "a calculated one from the Alexandria database"}, "values": {"plasma_frequency_eV": 4.68, "rms_fermi_velocity_1e5_m_per_s": 7.78, "resistivity_times_mean_free_path_1e-16_ohm_m2": 18.3, "lowest_plasma_frequency_eV": 3.33, "highest_plasma_frequency_eV": 5.22, "resistivity_times_mean_free_path_along_best_axis_1e-16_ohm_m2": 14.6, "resistivity_times_mean_free_path_along_worst_axis_1e-16_ohm_m2": 37.2}, "ground_state": {"method": "r²SCAN", "program": "dft", "energy_above_hull_meV_per_atom": 33, "magnetic_order": "none"}, "notes_on_the_results": {"notes": ["The plasma frequency is 5.22 eV in the ab plane and 3.33 along c, with a root mean square of 4.68. On their own k-mesh, these sums have 0.35 states per eV and atom at the Fermi level.", "The resistivity times λ is 14.6 × 10⁻¹⁶ Ω m² in the ab plane and 37.2 along c, with a harmonic mean of 18.3."]}, "run_times": {"this_property": ["r²SCAN single point with band energies (10 atoms, 196 k-points, bands at 40 k-points): 28 s on 4 vCPUs (AMD EPYC).", "r²SCAN single point with band energies, 8 runs (10 atoms, 196 k-points): from 15 s (bands at 92 k-points) to 56 s (bands at 1,350 k-points) on 16 vCPUs, summing to 4.1 min.", "BoltzTraP2, band interpolation and Boltzmann transport, 5 runs (10 atoms, 5 bands): from 7 s (40 irreducible k-points) to 19 s (1,350 irreducible k-points) on 4 vCPUs (AMD EPYC), summing to 54 s.", "Together these used 71 vCPU-minutes."]}}